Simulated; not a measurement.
{"formula": "Y3Au4Al2", "space_group": "Amm2", "property": "plasma frequency and Fermi velocity", "method": {"name": "r²SCAN", "program": "The DFT code and BoltzTraP2 26.3.1", "known_error": "In our tests on 28 metals, its plasma frequencies missed the measured ones by 13% in the median and were mostly too high, most of all in the magnets Fe and FeSn, at 1.7 and 2.6 times the measured."}, "notes": ["BoltzTraP2 interpolated the bands from 195 irreducible k-points. The sums over the Fermi surface are at 300 K, without spin–orbit coupling. The plasma frequency is Drude's, unscreened. All electrons are taken to have one mean free path λ, which isn't calculated. Correlations that make electrons heavier are left out."], "structure": {"cell": {"a": 3.933, "b": 12.636, "c": 7.598}, "sites": [["Y", "2a", 0, 0, 0], ["Y", "4d", 0, 0.1923, 0.3663], ["Au", "2a", 0, 0, 0.6083], ["Au", "2b", 0.5, 0, 0.315], ["Au", "4e", 0.5, 0.178, 0.0609], ["Al", "4e", 0.5, 0.1235, 0.7059]], "relaxed_in": "r²SCAN", "starting_structure": "a calculated one, made by putting other elements into a structure from the Materials Project or the Crystallography Open Database and relaxing it with the learned potential PET-OMat"}, "values": {"plasma_frequency_eV": 3.82, "rms_fermi_velocity_1e5_m_per_s": 4.14, "resistivity_times_mean_free_path_1e-16_ohm_m2": 16.1, "lowest_plasma_frequency_eV": 2.88, "highest_plasma_frequency_eV": 5.1, "resistivity_times_mean_free_path_along_best_axis_1e-16_ohm_m2": 8.99, "resistivity_times_mean_free_path_along_worst_axis_1e-16_ohm_m2": 26.9}, "ground_state": {"method": "r²SCAN", "program": "dft", "energy_above_hull_meV_per_atom": 17, "magnetic_order": "none"}, "notes_on_the_results": {"notes": ["The plasma frequency is 5.10 eV along a, 3.10 along b and 2.88 along c, with a root mean square of 3.82. On their own k-mesh, these sums have 0.68 states per eV and atom at the Fermi level.", "The resistivity times λ is 8.99 × 10⁻¹⁶ Ω m² along a, 26.5 along b and 26.9 along c, with a harmonic mean of 16.1.", "The remaining notes are on the crystal's structure and ground state.", "Another structure of this formula, one from Alexandria in space group C2/m, lies 6 meV per atom below the crystal."]}, "run_times": {"this_property": ["r²SCAN single point with band energies (9 atoms, 240 k-points, bands at 81 k-points): 32 s on 4 vCPUs (AMD EPYC).", "r²SCAN single point with band energies, 2 runs (9 atoms, 240 k-points): 16 s (bands at 195 k-points) and 28 s (bands at 320 k-points) on 16 vCPUs (AMD EPYC).", "BoltzTraP2, band interpolation and Boltzmann transport, 2 runs (9 atoms, 6 bands): 5 s (81 irreducible k-points) and 7 s (195 irreducible k-points) on 4 vCPUs (AMD EPYC).", "Together these used 15 vCPU-minutes."]}}